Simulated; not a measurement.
{"formula": "RbK2TeF", "space_group": "P4/mmm", "property": "electric field gradients and quadrupole couplings", "method": {"name": "r²SCAN+rVV10", "program": "dft", "known_error": "In our tests on 74 crystals, 83 quadrupole couplings of various elements lay typically 10% from the measured ones, and within 25% four times in five, though small ones can be far off."}, "notes": ["The gradients are for atoms at rest. Vzz is the tensor's principal value of largest size. A coupling is the size of eQVzz/h, for the isotope's tabulated quadrupole moment Q (Stone, IAEA, INDC(NDS)-0833, 2021).", "Spin–orbit coupling is left out, which can move the gradients at and beside Te. In our tests it moved some heavy elements' by next to nothing, and Bi's in Bi₂Se₃ by over half.", "The remaining notes are on the crystal's structure and ground state.", "The gap in r²SCAN+rVV10 is typically 20 to 30% too narrow, by our tests.", "With spin–orbit coupling a gap in r²SCAN+rVV10 is usually too narrow, so it needn't be nearer the real one than the gap without."], "structure": {"cell": {"a": 5.275, "c": 5.377}, "sites": [["Rb", "1a", 0, 0, 0], ["K", "2e", 0, 0.5, 0.5], ["Te", "1c", 0.5, 0.5, 0], ["F", "1b", 0, 0, 0.5]], "relaxed_in": "r²SCAN+rVV10", "starting_structure": "a calculated one from the Alexandria database"}, "values": {"sites": {"Rb": {"Vzz_1e21_V_per_m2": -3.51, "asymmetry": 0.0, "isotope": "87Rb", "quadrupole_coupling_size_MHz": 11.3, "highest_NQR_line_MHz": 5.66}, "K": {"Vzz_1e21_V_per_m2": -1.85, "asymmetry": 0.02, "Vzz_axis": "at right angles to c (towards a neighbouring F)", "isotope": "39K", "quadrupole_coupling_size_MHz": 2.7, "highest_NQR_line_MHz": 1.35}, "Te": {"Vzz_1e21_V_per_m2": 5.3, "asymmetry": 0.0}, "F": {"Vzz_1e21_V_per_m2": -1.16, "asymmetry": 0.0}}}, "ground_state": {"method": "r²SCAN+rVV10", "program": "dft", "energy_above_hull_meV_per_atom": 10, "magnetic_order": "none"}, "notes_on_the_results": {"notes": ["Among the atoms of K, Vzz lies along 2 different directions."]}, "run_times": {"this_property": ["r²SCAN+rVV10 single point with electric field gradients (5 atoms, 250 k-points): 5 s on 4 vCPUs (AMD EPYC)."]}}